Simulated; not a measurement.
{"formula": "CaO2", "space_group": "C2/c", "property": "electronic permittivity and Born charges", "method": {"name": "HSE06 perturbation theory, with the ions held, on the structure from r²SCAN", "program": "dft", "known_error": "In our tests of HSE06 on 19 crystals without moments, the electronic permittivity was typically 2% from the measured one, and at worst 35% too low."}, "notes": ["The indices and the reflectance, at normal incidence, hold well below the gap and above the vibrations, and the polarisability is by Clausius and Mossotti's relation. A single permittivity is a mean over directions, and the single index and the reflectance follow from the mean electronic permittivity. The principal indices are listed lowest first, and the birefringence is their spread.", "Tensors have x along a and y in the plane of a and b, and a Born tensor is that of the atom at its site's listed position, with a row for each direction of the field.", "The structure's stability wasn't tested in HSE06.", "The remaining notes are on the crystal's structure and ground state.", "The gap in r²SCAN is typically 20 to 30% too narrow, by our tests."], "structure": {"cell": {"a": 7.085, "b": 3.557, "c": 6.691, "beta": 118.87}, "sites": [["Ca", "4e", 0, 0.1578, 0.25], ["O", "8f", 0.1662, 0.3433, 0.0197]], "relaxed_in": "r²SCAN", "starting_structure": "a calculated one from the Open Quantum Materials Database"}, "values": {"electronic_permittivity": 3.02, "refractive_index": 1.74, "principal_refractive_indices": [1.669, 1.71, 1.834], "birefringence": 0.165, "reflectance_below_the_gap": 0.073, "electronic_polarisability_Å3_per_formula_unit": 3.55, "electronic_permittivity_tensor": [[3.36, 0, 0], [0, 2.92, 0], [0, 0, 2.79]], "born_charges_e": [{"site": "Ca", "mean": 2.4, "tensor": [[2.34, 0, 0.1], [0, 2.43, 0], [0.13, 0, 2.44]]}, {"site": "O", "mean": -1.2, "tensor": [[-1.17, -0.14, -0.05], [-0.1, -1.22, -0.01], [-0.06, -0.04, -1.22]]}]}, "measured": ["Measured on CaO2 (tetragonal, I4/mmm): refractive index 1.895 (at 589 nm)."], "ground_state": {"method": "r²SCAN", "program": "dft", "energy_above_hull_meV_per_atom": 0, "magnetic_order": "none"}, "run_times": {"this_property": ["HSE06 single point (6 atoms, 32 k-points): 6 s on 16 vCPUs (AMD EPYC).", "HSE06 DFPT permittivity and Born charges with their ground state (6 atoms, 32 k-points, 32-point k-mesh for the field's response in a reduced basis, 720-point k-mesh for the sum of the electric susceptibility, 48-point k-mesh for the exact exchange in that response): 11 min on 16 vCPUs (AMD EPYC).", "Together these used 2.8 vCPU-hours."]}}